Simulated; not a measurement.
{"material": "amorphous SiO₂/largely crystalline HfO₂ with an oxide layer of 75% Al and 25% B", "family": "dipole layers between amorphous silica and largely crystalline hafnia", "design": {"dopant": "Al", "codopant": "B", "share": 25}, "added_cations_1e14_per_cm2": {"Al": 5.44, "B": 1.81}, "method": "Learned potentials made this structure. NEP89 quenched the two films, and PET-MAD relaxed them, and then, with every mass set to 25 u, melted the middle of the stack at 5000 K, held it at 3200 K for 4.5 ps, cooled it to 1400 K in 9 ps and then to 100 K, and relaxed it. r²SCAN at 500 eV (PAW, Γ point, dipole correction) then relaxed it for up to 12 steps, towards 0.12 eV/Å. Atoms tagged 0 stayed where the potentials put them, and those tagged 2 moved as one body. The undoped stacks' and crystalline oxides' values were calculated beforehand in the DFT code, with the same PAW files. A threshold shift is the vacuum step of a blank, which is the same stack with a layer of HfO₂, less this stack's.", "check_against_measurements": "This method missed its check: for six elements, differences between mean shifts were 0.32 V off, where 0.25 was allowed and predicting no change gives 0.44. That supports a large change's direction, and not its size. The other quantities are unchecked. Measured with Al alone, in other stacks: +40 mV for each 10¹⁴/cm² (Suarez-Segovia et al., IEEE Electron Device Letters), and +0.12 V for 0.56 nm of its oxide (Zheng et al., IEEE Transactions on Electron Devices, 2022). No measured shift was compared for B.", "limits": "There is no silicon channel, gate metal or fixed charge, and the layer was put at the interface by hand. The potentials have no explicit long-range electrostatics. PET-MAD's energies favour large dipoles more than r²SCAN's do, so it probably exaggerates differences between layers. The slab's free faces can set its gap. The melt's height is fixed by an assumed volume for each oxide, which the added thickness mostly repeats.", "note": "This is one small glass. Its step scatters from glass to glass by 0.6 to 1.2 V, depending on the layer, so only the mean of many is a prediction. A state's shares are as the DFT code divides it among the atoms, and another division would give other shares.", "zero_of_the_shifts": "The blank only adds HfO₂ to HfO₂, which should shift nothing, yet its vacuum step lies 0.26 ± 0.05 V from that of the stack with no layer, for an unknown cause. So the zero of these shifts is unsure by about that much, and those from the blank were mostly more negative than the measured ones.", "threshold_shift_of_all_cells_V": {"mean": 0.13, "standard_error": 0.077, "cells": 128, "mean_from_the_stack_with_no_layer": 0.394}, "r2SCAN": {"vacuum_step_hafnia_less_silica_eV": -0.664, "slab_gap_eV": 4.404, "highest_filled_state_shares": {"Si": 0.0, "O": 0.95, "Hf": 0.04, "Al": 0.0, "B": 0.0}, "lowest_empty_state_shares": {"Si": 0.02, "O": 0.45, "Hf": 0.51, "Al": 0.01, "B": 0.0}, "threshold_shift_V": -0.731, "largest_force_left_eV_per_angstrom": 0.087, "dopants": {"Al": {"effective_coordination_number": 3.89, "oxygen_bond_angstrom": 1.78, "share_of_its_oxygens_on_Si": 0.32, "share_of_its_oxygens_on_Hf": 0.63}, "B": {"effective_coordination_number": 2.94, "oxygen_bond_angstrom": 1.373, "share_of_its_oxygens_on_Si": 0.33, "share_of_its_oxygens_on_Hf": 0.67}}, "Si_O_Si_bridges": 44, "oxygens_on_one_Si": 8, "O_O_bonds": 0}, "structure_from_the_learned_potentials": {"cell_angstrom": [10.5, 10.5, 28.0], "elements": "Si O O Si O O O O O O O O O O Si O O O O Si O Si O Si O O O Si O O Si O Si Si O O O O O Si O O Si Si Si Si Si O O O O O O Si Si O O O Si Si Si Si O O O O O O Si Si O O O O Hf O O Hf Hf O O Hf O O O O O Hf Hf O O Hf Hf O O Hf O O O O O Hf O O O Hf Hf Hf O O Hf O O O Hf O O O O O O O O Hf O Hf Hf Hf Hf O O O O O O O O Hf Hf Hf Hf O O O O O O O O Al O O Al O O Al O B Al Al B Al O O", "tags": "10011111001101001000000010101101100110010001010000011001001111001111100122122122222111111222112121112121222112121222112211221121211122121222111111111111111111111111", "positions_angstrom": [[5.695, 4.948, 9.632], [6.033, 1.217, 6.097], [3.886, 8.082, 8.413], [7.745, 5.064, 11.909], [1.012, 1.643, 11.629], [1.039, 6.748, 11.607], [10.244, 0.492, 9.549], [6.333, 3.467, 9.437], [4.447, 2.524, 7.824], [1.002, 2.716, 5.06], [6.819, 5.681, 10.663], [7.373, 1.344, 10.409], [8.086, 0.843, 7.783], [1.375, 7.973, 9.459], [3.244, 1.565, 8.353], [6.092, 9.52, 7.629], [1.53, 4.277, 11.212], [9.304, 9.105, 7.832], [6.905, 5.936, 5.826], [1.547, 9.244, 5.664], [5.449, 5.414, 8.076], [9.769, 4.477, 8.293], [0.288, 3.91, 7.193], [2.596, 6.413, 5.787], [6.913, 9.997, 12.415], [10.462, 9.365, 5.385], [8.16, 9.56, 10.036], [6.982, 0.121, 6.799], [5.45, 8.185, 12.554], [4.273, 4.955, 10.374], [2.14, 1.703, 5.675], [7.844, 3.475, 11.602], [3.698, 10.357, 14.172], [4.805, 9.402, 8.6], [7.857, 9.764, 5.731], [8.952, 3.312, 9.142], [3.172, 8.281, 11.323], [8.753, 5.523, 7.603], [1.642, 5.239, 5.189], [2.153, 2.665, 11.217], [5.622, 3.816, 5.925], [9.032, 7.354, 5.768], [8.516, 5.862, 6.039], [7.864, 0.072, 11.286], [4.952, 2.414, 6.273], [0.122, 0.377, 11.152], [9.152, 8.893, 6.197], [4.192, 6.049, 5.768], [2.104, 0.169, 5.123], [2.278, 7.878, 5.082], [9.487, 4.816, 5.178], [2.801, 2.116, 9.836], [0.875, 9.494, 11.536], [5.515, 5.344, 6.44], [2.284, 7.912, 8.164], [5.156, 9.538, 10.189], [2.138, 6.531, 7.342], [2.01, 1.713, 7.311], [8.938, 10.316, 8.803], [1.608, 8.149, 11.032], [0.267, 5.45, 11.02], [7.673, 2.894, 10.098], [3.814, 0.082, 8.191], [1.738, 9.137, 7.268], [0.053, 5.339, 9.434], [9.266, 0.456, 12.006], [9.351, 5.472, 11.803], [4.16, 10.421, 12.578], [4.501, 9.144, 11.633], [0.465, 4.179, 5.603], [3.65, 2.209, 5.326], [6.153, 8.667, 17.279], [7.32, 10.102, 22.873], [2.072, 3.091, 22.891], [7.522, 8.41, 18.758], [2.072, 10.096, 22.878], [4.515, 6.588, 22.94], [5.01, 6.908, 17.274], [5.944, 3.092, 21.399], [9.759, 3.095, 22.937], [7.319, 3.099, 22.867], [0.699, 10.097, 21.407], [9.761, 6.598, 22.93], [3.365, 3.063, 18.128], [4.774, 10.248, 15.338], [8.575, 10.164, 18.645], [6.028, 6.693, 19.166], [2.166, 1.428, 18.792], [7.083, 4.957, 18.794], [2.072, 6.598, 22.889], [4.516, 3.086, 22.934], [0.701, 3.098, 21.416], [2.254, 4.76, 18.808], [7.068, 6.222, 16.314], [10.085, 4.846, 21.121], [6.188, 4.804, 15.171], [2.108, 8.344, 20.927], [0.985, 10.06, 19.272], [6.165, 10.013, 19.364], [9.826, 5.814, 15.721], [7.356, 8.346, 20.922], [0.965, 8.67, 15.066], [10.083, 8.348, 21.115], [8.743, 4.301, 17.77], [2.111, 4.849, 20.934], [8.614, 8.347, 22.504], [3.364, 1.339, 22.512], [7.105, 1.208, 18.761], [1.858, 6.739, 15.175], [7.358, 4.854, 20.918], [2.381, 8.449, 18.627], [4.515, 10.089, 22.937], [0.869, 6.57, 19.226], [9.761, 10.097, 22.93], [8.611, 1.346, 22.501], [7.355, 1.347, 20.915], [10.232, 10.13, 15.527], [8.487, 6.507, 19.106], [10.084, 1.35, 21.117], [4.828, 1.34, 21.115], [4.557, 3.306, 15.282], [1.012, 8.577, 17.159], [4.833, 4.843, 21.124], [3.364, 8.338, 22.513], [6.422, 3.088, 19.309], [8.497, 7.367, 15.239], [8.611, 4.846, 22.504], [10.247, 10.314, 17.461], [5.946, 10.092, 21.404], [1.089, 3.15, 19.394], [5.532, 1.308, 17.42], [7.572, 3.489, 15.833], [2.108, 1.351, 20.927], [4.832, 8.34, 21.122], [0.949, 1.327, 17.324], [7.321, 6.598, 22.883], [8.497, 1.953, 17.433], [0.702, 6.597, 21.412], [5.95, 6.593, 21.409], [3.367, 4.84, 22.517], [9.932, 6.145, 17.781], [8.975, 7.992, 17.117], [3.398, 6.459, 18.547], [5.521, 4.588, 17.363], [10.038, 7.85, 14.094], [1.111, 4.957, 17.229], [4.686, 6.341, 15.352], [2.863, 8.865, 14.195], [3.714, 8.416, 17.049], [3.038, 2.867, 14.316], [7.136, 5.302, 13.402], [3.445, 10.343, 18.408], [3.392, 7.004, 14.352], [1.72, 3.915, 14.607], [3.509, 5.995, 12.994], [4.795, 2.928, 17.077], [3.263, 3.095, 12.37], [6.568, 8.817, 13.071], [4.788, 10.003, 17.112], [1.026, 5.212, 15.46], [8.327, 3.206, 16.923], [3.332, 4.881, 11.799], [2.76, 1.142, 14.397], [7.213, 8.343, 14.122]]}, "structure_after_r2SCAN": {"cell_angstrom": [10.5, 10.5, 28.0], "elements": "Si O O Si O O O O O O O O O O Si O O O O Si O Si O Si O O O Si O O Si O Si Si O O O O O Si O O Si Si Si Si Si O O O O O O Si Si O O O Si Si Si Si O O O O O O Si Si O O O O Hf O O Hf Hf O O Hf O O O O O Hf Hf O O Hf Hf O O Hf O O O O O Hf O O O Hf Hf Hf O O Hf O O O Hf O O O O O O O O Hf O Hf Hf Hf Hf O O O O O O O O Hf Hf Hf Hf O O O O O O O O Al O O Al O O Al O B Al Al B Al O O", "tags": "10011111001101001000000010101101100110010001010000011001001111001111100122122122222111111222112121112121222112121222112211221121211122121222111111111111111111111111", "positions_angstrom": [[5.712, 4.923, 9.604], [6.033, 1.217, 6.097], [3.886, 8.082, 8.413], [7.79, 5.143, 11.846], [0.997, 1.576, 11.645], [1.127, 6.68, 11.548], [10.237, 0.44, 9.577], [6.402, 3.472, 9.389], [4.447, 2.524, 7.824], [1.002, 2.716, 5.06], [6.815, 5.708, 10.622], [7.426, 1.379, 10.441], [8.086, 0.843, 7.783], [1.327, 7.987, 9.425], [3.244, 1.565, 8.353], [6.092, 9.52, 7.629], [1.532, 4.2, 11.151], [9.304, 9.105, 7.832], [6.905, 5.936, 5.826], [1.547, 9.244, 5.664], [5.449, 5.414, 8.076], [9.769, 4.477, 8.293], [0.288, 3.91, 7.193], [2.596, 6.413, 5.787], [6.812, 10.07, 12.389], [10.462, 9.365, 5.385], [8.112, 9.568, 10.034], [6.982, 0.121, 6.799], [5.368, 8.249, 12.555], [4.281, 4.843, 10.293], [2.14, 1.703, 5.675], [7.772, 3.536, 11.638], [3.644, 10.339, 13.97], [4.805, 9.402, 8.6], [7.857, 9.764, 5.731], [9.005, 3.337, 9.208], [3.183, 8.284, 11.18], [8.753, 5.523, 7.603], [1.642, 5.239, 5.189], [2.127, 2.588, 11.192], [5.622, 3.816, 5.925], [9.032, 7.354, 5.768], [8.516, 5.862, 6.039], [7.837, 0.071, 11.297], [4.952, 2.414, 6.273], [0.103, 0.31, 11.18], [9.152, 8.893, 6.197], [4.192, 6.049, 5.768], [2.104, 0.169, 5.123], [2.278, 7.878, 5.082], [9.487, 4.816, 5.178], [2.756, 2.051, 9.815], [0.862, 9.424, 11.57], [5.515, 5.344, 6.44], [2.284, 7.912, 8.164], [5.222, 9.524, 10.153], [2.138, 6.531, 7.342], [2.01, 1.713, 7.311], [8.922, 10.305, 8.812], [1.614, 8.116, 10.989], [0.328, 5.413, 10.944], [7.702, 2.921, 10.131], [3.814, 0.082, 8.191], [1.738, 9.137, 7.268], [0.126, 5.356, 9.361], [9.248, 0.376, 12.029], [9.396, 5.454, 11.678], [4.06, 10.486, 12.371], [4.478, 9.166, 11.545], [0.465, 4.179, 5.603], [3.65, 2.209, 5.326], [6.151, 8.606, 16.934], [7.366, 10.086, 22.45], [2.118, 3.075, 22.467], [7.595, 8.342, 18.326], [2.119, 10.079, 22.455], [4.562, 6.572, 22.516], [4.996, 6.884, 17.006], [5.991, 3.075, 20.975], [9.806, 3.079, 22.513], [7.366, 3.082, 22.443], [0.746, 10.08, 20.983], [9.808, 6.582, 22.507], [3.429, 3.005, 17.839], [4.805, 10.208, 15.035], [8.633, 10.073, 18.196], [6.093, 6.648, 18.8], [2.198, 1.388, 18.403], [7.161, 4.931, 18.348], [2.118, 6.582, 22.465], [4.562, 3.07, 22.511], [0.748, 3.081, 20.992], [2.317, 4.706, 18.421], [7.075, 6.062, 16.191], [10.131, 4.83, 20.698], [6.138, 4.722, 14.995], [2.155, 8.327, 20.503], [0.987, 10.09, 18.835], [6.233, 9.993, 18.944], [9.844, 5.63, 15.315], [7.403, 8.329, 20.498], [0.862, 8.626, 14.667], [10.129, 8.331, 20.692], [8.862, 4.196, 17.427], [2.158, 4.832, 20.51], [8.661, 8.33, 22.08], [3.41, 1.322, 22.088], [7.206, 1.143, 18.366], [1.83, 6.704, 14.794], [7.404, 4.837, 20.494], [2.32, 8.424, 18.219], [4.561, 10.072, 22.514], [0.904, 6.599, 18.798], [9.808, 10.08, 22.506], [8.658, 1.33, 22.077], [7.401, 1.33, 20.492], [10.271, 10.197, 15.05], [8.563, 6.46, 18.708], [10.13, 1.333, 20.693], [4.875, 1.323, 20.692], [4.559, 3.224, 15.043], [0.97, 8.62, 16.734], [4.88, 4.826, 20.7], [3.41, 8.322, 22.089], [6.506, 3.046, 18.85], [8.432, 7.089, 14.797], [8.658, 4.83, 22.08], [10.261, 10.458, 16.967], [5.992, 10.076, 20.981], [1.112, 3.131, 18.971], [5.614, 1.238, 17.058], [7.554, 3.401, 15.582], [2.154, 1.334, 20.504], [4.878, 8.324, 20.698], [1.069, 1.369, 16.855], [7.368, 6.581, 22.459], [8.68, 1.838, 17.024], [0.749, 6.58, 20.988], [5.997, 6.576, 20.986], [3.413, 4.823, 22.094], [9.983, 6.111, 17.366], [8.976, 7.836, 16.622], [3.418, 6.438, 18.243], [5.464, 4.534, 17.047], [9.925, 7.776, 13.722], [1.208, 4.949, 16.834], [4.715, 6.302, 15.092], [2.841, 8.848, 13.95], [3.694, 8.372, 16.695], [3.039, 2.79, 14.14], [7.329, 5.532, 13.369], [3.48, 10.317, 18.045], [3.422, 7.016, 14.119], [1.729, 3.866, 14.227], [3.634, 5.985, 12.785], [4.86, 2.84, 16.835], [3.315, 3.009, 12.25], [6.484, 8.9, 13.068], [4.831, 9.951, 16.807], [1.047, 5.154, 15.082], [8.436, 3.121, 16.586], [3.34, 4.789, 11.71], [2.701, 1.094, 14.261], [7.162, 8.406, 14.075]]}, "run_times": ["melt and quench of 2 cells with the learned potential PET-MAD, 64 runs (164 atoms): 2,180 to 7,327 s each on 4 vCPUs (AMD EPYC, Intel Xeon).", "r²SCAN relaxation, 128 runs (164 atoms): 112 to 1,046 s each on 16 vCPUs (AMD EPYC, Intel Xeon).", "HSE06 single point, 4 runs (164 atoms): 366 to 703 s each on 16 vCPUs (AMD EPYC)."]}